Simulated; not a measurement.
{"formula": "EuB4O7", "space_group": "Pmn2_1", "property": "surface energy and band edges", "of": {"face": "(0 1 0)", "termination": "2 O, with 2 B at 0.20 Å and EuO at 0.38 Å beneath it as cut"}, "method": {"name": "r²SCAN on a slab, with HSE06 for the band edges that are marked so", "program": "dft"}, "notes": ["The cut breaks 17.6 Eu–O (2.64 to 3.13 Å) and 8.8 B–O (1.53 Å) bonds per nm², besides 8.8 Eu–O (3.21 Å) contacts, for the two new faces together.", "The slab is bare and stoichiometric. A learned potential (PET-OMat) chose its cut and starting positions, from which r²SCAN relaxed it, with its middle held.", "The remaining notes are on the crystal's structure and ground state.", "r²SCAN can make the volume of a compound of divalent Eu 5% too small.", "r²SCAN puts europium's filled 4f states too high, so the real gap may be much wider than r²SCAN's.", "r²SCAN can choose the wrong magnetic order, or give one to a crystal that really has none."], "caution": "Some of these results are doubtful; see the notes after them.", "values": {"surface_energy_J_per_m2": null, "ionisation_energy_eV": null, "electron_affinity_eV": null}, "structure": {"cell": {"a": 10.723, "b": 4.43, "c": 4.237}, "sites": [["Eu", "2a", 0, 0.2101, 0], ["B", "4b", 0.1216, 0.6739, 0.4721], ["B", "4b", 0.2489, 0.822, 0.9969], ["O", "2a", 0, 0.7723, 0.5786], ["O", "4b", 0.1355, 0.7264, 0.1361], ["O", "4b", 0.1415, 0.3572, 0.544], ["O", "4b", 0.2222, 0.8681, 0.64]], "relaxed_in": "r²SCAN", "starting_structure": "a measured one from the Crystallography Open Database", "slab": {"atoms": 120, "thickness_A": 22.1, "surface_cell": {"a": 4.24, "b": 10.72, "gamma": 90.0}}}, "ground_state": {"method": "r²SCAN", "program": "dft", "energy_above_hull_meV_per_atom": 0, "magnetic_order": "ferromagnetic", "kind_of_order_is_decided_in_this_method": false}, "notes_on_the_results": {"notes": ["Those differ slightly, which adds to the error of any difference between the runs, and can by itself fail a check.", "The slab, or the cell that it's set against, may not have kept the crystal's state of spins and orbitals, since the slab has under a quarter of that cell's gap. So its figures are unreliable, and none is given as a value.", "The remaining notes are on the crystal's structure and ground state.", "Going by its formulas, the lowest mixture of competing phases holds more trivalent Eu than the crystal does. r²SCAN binds that ion too weakly, and so puts the crystal too low against that mixture.", "The magnetic order is undecided, since the lowest states are too close to rank with confidence.", "The gap depends on the order: in r²SCAN and on the same k-points, another state, with opposed spins and no net moment, has a gap that is 0.21 eV wider."], "on_the_method": {"known_error": "None applies, since it gives no value."}}, "run_times": {"this_property": ["The learned potential PET-OMat, first guess at the structure, which DFT may not use (24 atoms): 9 s on 4 vCPUs (Intel Xeon).", "The learned potential PET-OMat, screening and relaxations of candidate slabs, 4 runs: from 1.9 min (at most 96 atoms, 1 face) to 11 min (at most 96 atoms, 12 faces) on 16 vCPUs (AMD EPYC), summing to 19 min.", "r²SCAN relaxation in a fixed cell, 7 runs (spin-polarised, cell with vacuum): from 47 s (48 atoms, 8 k-points, 6 steps) to 7.6 min (96 atoms, 45 k-points, 7 steps) on 16 vCPUs (AMD EPYC), summing to 19 min.", "r²SCAN single point, 13 runs (spin-polarised): from 17 s (24 atoms, 168 k-points) to 9.8 min (96 atoms, 91 k-points, cell with vacuum) on 16 vCPUs (AMD EPYC), summing to 26 min.", "r²SCAN single point (24 atoms, 75 k-points, spin-polarised): 30 s on 4 vCPUs (AMD EPYC).", "r²SCAN single point with band energies, 3 runs (spin-polarised, cell with vacuum): from 5.5 min (120 atoms, 21 k-points, bands at 21 k-points) to 13 min (96 atoms, 91 k-points, bands at 35 k-points) on 16 vCPUs, summing to 30 min.", "r²SCAN single point with band energies (24 atoms, 36 k-points, bands at 1 k-point, spin-polarised): 27 s on 4 vCPUs (AMD EPYC).", "HSE06 single point, 5 runs (spin-polarised): from 36 s (24 atoms, 36 k-points) to 6.1 min (72 atoms, 8 k-points, cell with vacuum) on 16 vCPUs (AMD EPYC), summing to 17 min.", "r²SCAN single point, 5 runs (spin-polarised, cell with vacuum): from 39 s (24 atoms, 25 k-points) to 24 min (48 atoms, 169 k-points) on 16 vCPUs (AMD EPYC), summing to 59 min.", "r²SCAN relaxation in a fixed cell, 3 runs (spin-polarised, cell with vacuum): from 4.0 min (24 atoms, 81 k-points, 3 steps) to 20 min (48 atoms, 81 k-points, 6 steps) on 16 vCPUs (AMD EPYC), summing to 28 min.", "r²SCAN single point with band energies (48 atoms, 169 k-points, bands at 56 k-points, spin-polarised, cell with vacuum): 25 min on 16 vCPUs (AMD EPYC).", "Together these used 59 vCPU-hours.", "These runs were for 4 cuts of its faces together."]}}